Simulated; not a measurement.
{"formula": "Sc5Ge3", "space_group": "P6_3/mcm", "property": "relaxed structure and formation energy", "method": {"name": "r²SCAN", "program": "dft", "known_error": "On alloys and other crystals with few anions or none in our tests, it missed measured formation enthalpies by 0.05 eV per atom and volumes by 1.5% on average."}, "notes": ["A learned potential took the relaxation's first steps, and DFT finished it. No distortion of lower symmetry was looked for, except any that an order of spins or orbitals brings, so the crystal may be unstable against one.", "The hull is built from a list of measured and predicted phases of these elements, in the same method. Most of those were relaxed by a learned potential and then loosely by DFT, which in a few left the potential's cell as it was.", "In our tests the cohesive energies of 22 transition metals missed by 0.4 eV per atom on average, and a compound carries its elements' errors in proportion.", "The states at the Fermi level are averaged over about 0.1 eV.", "A label such as Sc1 counts that element's sites, in the structure's order.", "The formation energy is relative to hcp Sc (ferromagnetic in r²SCAN, unlike the real metal; the moments lower it by about 40 meV per atom) and diamond Ge.", "Our list of phases has no other structure of this formula, so none was compared."], "structure": {"cell": {"a": 7.936, "c": 5.902}, "sites": [["Sc", "4d", "1/3", "2/3", 0], ["Sc", "6g", 0.2412, 0, 0.25], ["Ge", "6g", 0.6072, 0, 0.25]], "relaxed_in": "r²SCAN", "before_relaxation": {"source": "a calculated one from the Materials Project", "space_group": "P6_3/mcm", "cell": {"a": 7.943, "c": 5.912}, "sites": [["Sc", "4d", "1/3", "2/3", 0], ["Sc", "6g", 0.2408, 0, 0.25], ["Ge", "6g", 0.6067, 0, 0.25]]}}, "values": {"formation_energy_eV_per_atom": -0.919, "energy_above_hull_meV_per_atom": 0, "cohesive_energy_eV_per_atom": 4.89, "band_gap_eV": 0.0, "states_at_fermi_level_per_eV_per_atom": 0.55, "unenhanced_sommerfeld_coefficient_mJ_per_K2_per_mol_of_atoms": 1.29, "density_g_per_cm3": 4.57, "volume_Å3_per_atom": 20.12, "magnetic_order": "none", "dimensions_of_bonding": 3, "is_polar": false, "nearest_neighbours_Å": {"Sc–Ge": 2.72}, "neighbours": {"Sc1": "6 Ge at 2.85 Å and 8 Sc (2 at 2.95 and 6 at 3.41 Å)", "Sc2": "5 Ge (2 at 2.72, 1 at 2.90 and 2 at 3.19 Å) and 10 Sc (2 at 3.32, 4 at 3.41 and 4 at 3.52 Å)", "Ge": "9 Sc at 2.72 to 3.19 Å"}, "shortest_distances_of_other_pairs_Å": {"Ge–Ge": 3.41}, "lowest_mixture_of_other_formulas": [{"formula": "Sc4Ge3", "space_group": "I-43d", "share_of_atoms": 0.875, "formation_energy_eV_per_atom": -0.928, "structure_is_from": "OQMD"}, {"formula": "Sc", "share_of_atoms": 0.125}], "energy_above_that_mixture_meV_per_atom": -107}, "notes_on_the_results": {"notes": ["The relaxed crystal is itself among the listed phases, one from the Materials Project, and the Materials Project or the COD lists a sample in its space group.", "No lower state came from starting with parallel or opposed spins."]}, "run_times": {"relaxation_and_ground_state": ["r²SCAN single point, 7 runs (16 atoms): from 21 s (150 k-points, light settings) to 3.8 min (150 k-points, spin-polarised, light settings) on 4 vCPUs, summing to 15 min.", "r²SCAN single point, 4 runs: from 12 s (16 atoms, 441 k-points) to 92 s (32 atoms, 75 k-points, spin-polarised, light settings) on 16 vCPUs, summing to 3.5 min.", "r²SCAN relaxation (16 atoms, 175 k-points, 4 steps): 33 s on 16 vCPUs (Intel Xeon).", "r²SCAN single point with band energies (16 atoms, 175 k-points, bands at 92 k-points): 14 s on 16 vCPUs (Intel Xeon).", "Together these used 2.1 vCPU-hours."]}}